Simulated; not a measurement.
{"material": "amorphous SiO₂/largely crystalline HfO₂ with an oxide layer of 50% Sc and 50% Te", "family": "dipole layers between amorphous silica and largely crystalline hafnia", "design": {"dopant": "Sc", "codopant": "Te", "share": 50}, "added_cations_1e14_per_cm2": {"Sc": 3.63, "Te": 3.63}, "method": "Learned potentials made this structure. NEP89 quenched the two films, and PET-MAD relaxed them, and then, with every mass set to 25 u, melted the middle of the stack at 5000 K, held it at 3200 K for 4.5 ps, cooled it to 1400 K in 9 ps and then to 100 K, and relaxed it. r²SCAN at 500 eV (PAW, Γ point, dipole correction) then relaxed it for up to 12 steps, towards 0.12 eV/Å. Atoms tagged 0 stayed where the potentials put them, and those tagged 2 moved as one body. The undoped stacks' and crystalline oxides' values were calculated beforehand in the DFT code, with the same PAW files. A threshold shift is the vacuum step of a blank, which is the same stack with a layer of HfO₂, less this stack's.", "check_against_measurements": "This method missed its check: for six elements, differences between mean shifts were 0.32 V off, where 0.25 was allowed and predicting no change gives 0.44. That supports a large change's direction, and not its size. The other quantities are unchecked. Measured with Sc alone, in other stacks: −0.05 V for a whole film of its oxide, with fixed charge taken out (Adachi et al., ECS Transactions 11(4), 157, 2007). No measured shift was compared for Te.", "limits": "There is no silicon channel, gate metal or fixed charge, and the layer was put at the interface by hand. The potentials have no explicit long-range electrostatics. PET-MAD's energies favour large dipoles more than r²SCAN's do, so it probably exaggerates differences between layers. The slab's free faces can set its gap. The melt's height is fixed by an assumed volume for each oxide, which the added thickness mostly repeats.", "note": "This is one small glass. Its step scatters from glass to glass by 0.6 to 1.2 V, depending on the layer, so only the mean of many is a prediction. A state's shares are as the DFT code divides it among the atoms, and another division would give other shares.", "zero_of_the_shifts": "The blank only adds HfO₂ to HfO₂, which should shift nothing, yet its vacuum step lies 0.26 ± 0.05 V from that of the stack with no layer, for an unknown cause. So the zero of these shifts is unsure by about that much, and those from the blank were mostly more negative than the measured ones.", "threshold_shift_of_all_cells_V": {"mean": -0.511, "standard_error": 0.065, "cells": 126, "mean_from_the_stack_with_no_layer": -0.248}, "r2SCAN": {"vacuum_step_hafnia_less_silica_eV": -0.595, "slab_gap_eV": 3.749, "highest_filled_state_shares": {"Si": 0.0, "O": 0.82, "Hf": 0.03, "Sc": 0.01, "Te": 0.15}, "lowest_empty_state_shares": {"Si": 0.02, "O": 0.42, "Hf": 0.01, "Sc": 0.08, "Te": 0.47}, "threshold_shift_V": -0.653, "largest_force_left_eV_per_angstrom": 0.119, "dopants": {"Sc": {"effective_coordination_number": 4.41, "oxygen_bond_angstrom": 2.028, "share_of_its_oxygens_on_Si": 0.38, "share_of_its_oxygens_on_Hf": 0.56}, "Te": {"effective_coordination_number": 3.24, "oxygen_bond_angstrom": 1.915, "share_of_its_oxygens_on_Si": 0.21, "share_of_its_oxygens_on_Hf": 0.64}}, "Si_O_Si_bridges": 42, "oxygens_on_one_Si": 12, "O_O_bonds": 0}, "structure_from_the_learned_potentials": {"cell_angstrom": [10.5, 10.5, 29.0], "elements": "Si O O O O O O Si O Si O O Si O Si Si O O O O O O O Si O Si Si Si O Si O O Si O Si O O O Si Si O O O O O O Si Si O O O O O O Si Si O O O O O Si Si O O O O Si O Si O Si Hf O O Hf O O Hf Hf Hf O O Hf O O Hf O O O O O O Hf Hf O O Hf O O O O O O O O Hf O O Hf O O Hf Hf O O Hf O O O O O O Hf O Hf O O O Hf O O O Hf Hf Hf Hf O O O O O Hf Hf O O O Sc O O Te O Sc O Sc Sc Te O O Te O O O O Te O", "tags": "1110101010101110100110010101011000111110100101100001110011010011010000012111122211122211212122121112111211122212212212112221211112122121212122221111111111111111111111", "positions_angstrom": [[5.986, 3.679, 13.524], [2.382, 8.707, 11.746], [2.9, 6.472, 10.38], [4.388, 4.452, 5.946], [0.48, 6.592, 11.106], [7.135, 4.186, 5.879], [0.836, 2.009, 11.746], [8.097, 5.47, 6.254], [8.21, 0.253, 11.236], [2.338, 1.19, 5.69], [6.321, 1.281, 9.696], [5.652, 2.505, 7.323], [5.792, 7.952, 9.435], [6.754, 6.674, 9.77], [8.155, 4.857, 11.735], [0.326, 8.301, 8.315], [9.84, 8.886, 12.029], [5.387, 7.601, 7.924], [7.51, 8.94, 6.857], [8.014, 9.609, 13.702], [8.921, 7.592, 16.592], [2.685, 3.723, 7.658], [7.8, 0.941, 7.447], [10.237, 2.584, 12.834], [9.202, 10.196, 5.302], [6.736, 0.026, 10.661], [0.176, 9.542, 5.633], [1.854, 5.832, 11.411], [9.549, 5.746, 5.553], [1.575, 2.794, 10.579], [1.866, 4.242, 11.214], [5.148, 8.707, 5.662], [6.307, 1.23, 8.095], [0.181, 9.492, 7.247], [2.822, 8.113, 10.303], [6.338, 3.464, 15.06], [8.618, 6.466, 11.691], [4.396, 8.432, 10.088], [7.278, 5.333, 8.982], [5.132, 10.328, 5.918], [6.861, 4.808, 12.736], [1.743, 5.409, 5.718], [5.978, 4.854, 8.16], [0.51, 3.294, 14.059], [0.517, 6.892, 7.525], [2.976, 2.12, 9.891], [4.541, 7.126, 15.341], [0.481, 6.482, 5.951], [0.49, 7.967, 5.165], [2.345, 2.781, 5.233], [3.814, 0.568, 5.373], [6.776, 9.196, 9.755], [1.752, 8.567, 9.144], [9.243, 3.728, 12.2], [2.765, 4.144, 6.088], [6.256, 7.944, 6.593], [7.791, 4.421, 10.211], [9.565, 1.13, 13.211], [8.501, 5.274, 7.83], [5.659, 10.334, 11.877], [6.557, 0.323, 5.255], [7.849, 10.387, 6.186], [8.958, 10.232, 12.576], [9.658, 8.089, 9.48], [1.267, 0.123, 5.061], [0.826, 2.738, 9.144], [5.297, 0.058, 7.544], [2.272, 2.344, 8.403], [1.971, 1.234, 7.274], [5.749, 4.013, 6.769], [7.004, 6.656, 5.974], [9.697, 7.556, 11.045], [10.105, 2.166, 23.504], [2.481, 5.551, 18.417], [1.733, 0.431, 20.105], [0.854, 5.519, 19.734], [9.484, 9.465, 19.086], [3.707, 3.915, 23.931], [2.265, 7.414, 22.409], [4.856, 5.663, 23.497], [8.482, 7.598, 18.562], [9.205, 2.972, 16.687], [4.679, 1.865, 17.826], [10.103, 5.665, 23.513], [6.105, 5.664, 21.912], [6.147, 0.413, 23.878], [0.868, 2.334, 19.866], [4.326, 3.459, 13.327], [8.956, 7.416, 23.939], [1.923, 8.96, 18.251], [8.959, 0.422, 23.939], [10.364, 4.982, 17.846], [8.956, 3.914, 23.934], [4.854, 9.161, 23.503], [0.748, 8.98, 19.811], [0.855, 9.159, 21.927], [7.315, 7.461, 20.29], [8.739, 3.766, 18.58], [2.105, 2.655, 18.213], [0.898, 3.917, 23.877], [4.871, 7.246, 19.769], [2.056, 3.925, 20.394], [5.111, 0.727, 14.517], [3.383, 9.162, 22.115], [10.138, 7.152, 19.633], [4.647, 0.518, 20.053], [3.367, 7.552, 18.476], [8.634, 2.167, 22.115], [0.899, 0.415, 23.877], [7.52, 7.416, 22.406], [7.618, 5.63, 18.421], [3.707, 7.413, 23.93], [10.106, 9.165, 23.514], [6.138, 5.622, 19.828], [8.633, 9.168, 22.128], [3.379, 5.664, 22.114], [8.433, 0.404, 18.059], [0.862, 2.164, 21.922], [7.191, 2.307, 18.166], [7.211, 0.481, 20.102], [0.853, 5.668, 21.926], [3.386, 2.162, 22.121], [6.148, 3.92, 23.878], [5.817, 2.145, 19.712], [3.708, 0.412, 23.934], [5.853, 9.29, 19.762], [7.223, 0.432, 16.331], [6.301, 2.285, 12.605], [10.031, 3.994, 20.13], [7.521, 0.417, 22.411], [2.081, 7.352, 20.276], [8.632, 5.667, 22.124], [6.147, 7.41, 23.873], [10.456, 4.2, 15.936], [7.518, 3.917, 22.406], [1.783, 8.286, 13.614], [4.854, 2.164, 23.51], [2.08, 4.298, 15.963], [6.108, 2.17, 21.927], [3.318, 8.066, 14.762], [0.897, 7.416, 23.887], [6.108, 9.16, 21.92], [2.269, 3.913, 22.405], [2.27, 0.413, 22.407], [2.158, 6.12, 12.977], [4.466, 9.268, 18.25], [7.242, 3.832, 20.282], [2.932, 4.669, 14.153], [0.218, 7.369, 14.479], [5.931, 7.926, 15.19], [0.819, 0.784, 15.696], [4.825, 4.101, 19.316], [3.26, 0.36, 18.39], [4.487, 5.713, 14.556], [6.506, 9.755, 14.921], [6.118, 2.05, 16.405], [3.366, 3.992, 17.65], [9.667, 1.792, 18.981], [4.232, 6.755, 16.888], [8.871, 7.142, 14.78], [2.438, 0.454, 16.539], [9.107, 5.3, 15.01], [7.171, 9.134, 18.239], [9.982, 10.451, 16.716], [4.677, 1.28, 12.759], [1.136, 10.042, 14.284]]}, "structure_after_r2SCAN": {"cell_angstrom": [10.5, 10.5, 29.0], "elements": "Si O O O O O O Si O Si O O Si O Si Si O O O O O O O Si O Si Si Si O Si O O Si O Si O O O Si Si O O O O O O Si Si O O O O O O Si Si O O O O O Si Si O O O O Si O Si O Si Hf O O Hf O O Hf Hf Hf O O Hf O O Hf O O O O O O Hf Hf O O Hf O O O O O O O O Hf O O Hf O O Hf Hf O O Hf O O O O O O Hf O Hf O O O Hf O O O Hf Hf Hf Hf O O O O O Hf Hf O O O Sc O O Te O Sc O Sc Sc Te O O Te O O O O Te O", "tags": "1110101010101110100110010101011000111110100101100001110011010011010000012111122211122211212122121112111211122212212212112221211112122121212122221111111111111111111111", "positions_angstrom": [[6.092, 3.588, 13.56], [2.432, 8.63, 11.71], [2.942, 6.45, 10.246], [4.388, 4.452, 5.946], [0.558, 6.485, 11.088], [7.135, 4.186, 5.879], [0.972, 1.942, 11.748], [8.097, 5.47, 6.254], [8.349, 0.185, 11.159], [2.338, 1.19, 5.69], [6.379, 1.254, 9.697], [5.652, 2.505, 7.323], [5.822, 7.943, 9.429], [6.762, 6.653, 9.778], [8.227, 4.76, 11.717], [0.326, 8.301, 8.315], [9.917, 8.781, 12.028], [5.387, 7.601, 7.924], [7.51, 8.94, 6.857], [8.079, 9.558, 13.629], [9.26, 7.408, 16.576], [2.685, 3.723, 7.658], [7.8, 0.941, 7.447], [10.335, 2.504, 12.802], [9.202, 10.196, 5.302], [6.851, -0.014, 10.624], [0.176, 9.542, 5.633], [1.978, 5.786, 11.34], [9.549, 5.746, 5.553], [1.687, 2.749, 10.59], [2.049, 4.184, 11.222], [5.148, 8.707, 5.662], [6.307, 1.23, 8.095], [0.181, 9.492, 7.247], [2.859, 8.096, 10.245], [6.47, 3.342, 15.083], [8.699, 6.362, 11.669], [4.433, 8.445, 10.079], [7.286, 5.313, 8.99], [5.132, 10.328, 5.918], [6.956, 4.702, 12.739], [1.743, 5.409, 5.718], [5.978, 4.854, 8.16], [0.626, 3.243, 13.997], [0.517, 6.892, 7.525], [3.035, 2.068, 9.841], [4.814, 6.881, 15.237], [0.481, 6.482, 5.951], [0.49, 7.967, 5.165], [2.345, 2.781, 5.233], [3.814, 0.568, 5.373], [6.832, 9.175, 9.691], [1.77, 8.576, 9.115], [9.338, 3.627, 12.131], [2.765, 4.144, 6.088], [6.256, 7.944, 6.593], [7.794, 4.37, 10.196], [9.684, 1.042, 13.17], [8.501, 5.274, 7.83], [5.818, 10.252, 11.862], [6.557, 0.323, 5.255], [7.849, 10.387, 6.186], [9.054, 10.156, 12.527], [9.699, 8.034, 9.494], [1.267, 0.123, 5.061], [0.866, 2.756, 9.19], [5.297, 0.058, 7.544], [2.272, 2.344, 8.403], [1.971, 1.234, 7.274], [5.749, 4.013, 6.769], [7.004, 6.656, 5.974], [9.777, 7.46, 11.044], [10.364, 1.907, 23.42], [2.74, 5.308, 18.328], [1.996, 0.186, 20.01], [1.113, 5.285, 19.667], [9.755, 9.221, 19.006], [3.966, 3.656, 23.847], [2.523, 7.154, 22.325], [5.114, 5.404, 23.413], [8.759, 7.334, 18.533], [9.45, 2.839, 16.593], [4.947, 1.575, 17.767], [10.362, 5.406, 23.429], [6.364, 5.405, 21.828], [6.406, 0.154, 23.795], [1.117, 2.082, 19.782], [4.44, 3.259, 13.34], [9.214, 7.157, 23.856], [2.18, 8.704, 18.164], [9.217, 0.163, 23.855], [10.576, 4.856, 17.797], [9.215, 3.655, 23.851], [5.113, 8.902, 23.419], [1.013, 8.732, 19.732], [1.113, 8.899, 21.844], [7.56, 7.195, 20.219], [8.98, 3.537, 18.52], [2.325, 2.451, 18.098], [1.157, 3.658, 23.794], [5.126, 6.988, 19.664], [2.307, 3.672, 20.304], [5.324, 0.56, 14.556], [3.641, 8.903, 22.031], [10.389, 6.922, 19.644], [4.905, 0.242, 19.983], [3.623, 7.305, 18.376], [8.893, 1.907, 22.032], [1.157, 0.156, 23.794], [7.779, 7.156, 22.322], [7.854, 5.387, 18.344], [3.966, 7.154, 23.846], [10.364, 8.906, 23.431], [6.377, 5.359, 19.746], [8.892, 8.908, 22.044], [3.638, 5.405, 22.03], [8.668, 0.151, 18.017], [1.12, 1.905, 21.838], [7.451, 2.076, 18.09], [7.468, 0.228, 19.998], [1.112, 5.409, 21.842], [3.644, 1.903, 22.037], [6.407, 3.661, 23.794], [6.062, 1.883, 19.625], [3.966, 0.152, 23.85], [6.107, 9.018, 19.678], [7.445, 0.185, 16.306], [6.444, 2.178, 12.654], [10.294, 3.75, 20.043], [7.78, 0.157, 22.327], [2.354, 7.099, 20.183], [8.891, 5.407, 22.041], [6.406, 7.151, 23.79], [10.633, 4.132, 15.883], [7.777, 3.658, 22.322], [2.044, 8.144, 13.61], [5.112, 1.904, 23.426], [2.278, 4.153, 15.878], [6.366, 1.911, 21.843], [3.652, 7.912, 14.664], [1.156, 7.157, 23.803], [6.367, 8.9, 21.837], [2.528, 3.654, 22.321], [2.529, 0.153, 22.323], [2.378, 6.072, 12.879], [4.733, 9.007, 18.144], [7.491, 3.58, 20.196], [3.043, 4.53, 14.044], [0.549, 7.114, 14.505], [6.242, 7.619, 15.11], [1.049, 0.626, 15.648], [5.066, 3.857, 19.191], [3.522, 0.09, 18.314], [4.681, 5.499, 14.402], [6.662, 9.522, 14.936], [6.361, 1.831, 16.351], [3.581, 3.773, 17.531], [9.914, 1.566, 18.886], [4.457, 6.491, 16.768], [9.18, 7.046, 14.764], [2.647, 0.234, 16.476], [9.224, 5.194, 14.945], [7.432, 8.847, 18.175], [10.214, 10.284, 16.634], [4.854, 1.143, 12.821], [1.302, 9.866, 14.258]]}, "run_times": ["melt and quench of 2 cells with the learned potential PET-MAD, 64 runs (166 atoms): 2,055 to 4,814 s each on 4 vCPUs (AMD EPYC, Intel Xeon).", "r²SCAN relaxation, 128 runs (166 atoms): 116 to 928 s each on 16 vCPUs (AMD EPYC, Intel Xeon).", "HSE06 single point, 4 runs (166 atoms): 445 to 542 s each on 16 vCPUs (AMD EPYC)."]}